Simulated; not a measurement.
{"formula": "MgF2", "space_group": "P4_2/mnm", "property": "band gap", "method": {"name": "HSE06, without phonons or spin–orbit coupling, but for the values that name the coupling", "program": "dft", "known_error": "In our tests on 19 halides to which it gave over 6 eV, HSE06 was 2 eV narrower than the measured gap on average."}, "structure": {"cell": {"a": 4.622, "c": 3.047}, "sites": [["Mg", "2a", 0, 0, 0], ["F", "4f", 0.3029, 0.3029, 0]], "relaxed_in": "r²SCAN", "starting_structure": "a measured one from the Crystallography Open Database"}, "values": {"band_gap_eV": 9.47, "gap_type": "direct", "valence_top_at": "Γ", "conduction_bottom_at": "Γ", "least_direct_gap_eV": 9.47, "band_gap_with_spin_orbit_eV": 9.47}, "measured": ["The measured band gap is 12.4 eV, at an unstated temperature, by reflectance, taken here to be of the form with space group P4_2/mnm (quoted by Isidorsson et al., arXiv:cond-mat/0305418, 2003).", "A measured gap includes the effects of vibrations and of spin–orbit coupling, which usually narrow it, and an optical one is lower again by the exciton's binding. Where the gap is indirect, a value that isn't said to be direct or indirect may be the lowest direct gap.", "Measured: band gap 12.0 eV.", "Measured: band gap 12.2 eV.", "Measured: band gap 12.4 eV (reflectance).", "Measured: optical gap 11.8 eV (single crystal, approximate one-photon absorption edge).", "Measured: optical gap 11.8 eV (single crystal)."], "ground_state": {"method": "r²SCAN", "program": "dft", "energy_above_hull_meV_per_atom": 0, "band_gap_eV": 8.07, "magnetic_order": "none"}, "notes_on_the_results": {"notes": ["Spin–orbit coupling doesn't change the gap in r²SCAN on this structure, and so is taken not to change HSE06's."]}, "run_times": {"this_property": ["HSE06 single point with band energies (6 atoms, 108 k-points, bands at 2 k-points): 7 s on 16 vCPUs (Intel Xeon).", "r²SCAN+SOC single point with band energies (6 atoms, 128 k-points, with a search for the band edges): 8 s on 16 vCPUs (Intel Xeon).", "Together these used 4.0 vCPU-minutes.", "Of these, the runs added for a study of the band edges with spin–orbit coupling used 2.1 vCPU-minutes."]}}